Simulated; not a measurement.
{"material": "amorphous Zn₃₁Sn₃₀In₂₉Ga₁₀ oxide", "nominal_atomic_percent": {"Ga": 4.01, "In": 11.62, "O": 59.92, "Sn": 12.02, "Zn": 12.42}, "how_its_cells_were_made": "The learned potential PET-MAD-S 1.6 cooled 6 melts of about 100 atoms (starting temperature 3300 to 4000 K) at 73 to 87 K/ps, with its pressure corrected to DFT's, to 45% of their starting temperature, and then to 300 K in a few ps. VASP, in r²SCAN+rVV10 without spin, then relaxed each glass's atoms and volume at 0 K. Springs kept the hot anions from pairing. So fast a quench leaves more disorder than a real glass has, and the composition may really crystallise or unmix.", "cell": "Number 1 of 6. One cell's values scatter about the glass's.", "atoms_in_the_cell": {"Ga": 4, "In": 12, "O": 60, "Sn": 12, "Zn": 12}, "structure": {"method": "A learned potential's quench, last relaxed in r²SCAN+rVV10 by our DFT code.", "cubic_cell_side_angstrom": 10.804, "positions_angstrom": {"Ga": [[1.07, 2.02, 8.85], [5.76, 1.37, 6.81], [7.26, 2.7, 9.32], [9.65, 9.49, 4.45]], "In": [[2.77, 1.71, 6.32], [2.18, 5.97, 0.58], [6.76, 10.18, 9.4], [3.78, 0.34, 9.66], [8.43, 4.29, 5.37], [3.33, 6.19, 4.62], [4.34, 1.02, 3.41], [6.19, 5.68, 0.17], [0.7, 4.08, 6.17], [7.35, 1.11, 1.48], [10.3, 6.26, 3.15], [3.68, 4.13, 8.68]], "O": [[2.93, 10.43, 2.95], [4.05, 4.96, 0.56], [6.29, 1.17, 3.16], [3.95, 4.41, 3.65], [10.3, 5.27, 4.97], [9.74, 10.02, 6.32], [1.38, 4.05, 0.85], [2.71, 8.61, 9.28], [0.1, 1.85, 10.36], [9.69, 6.93, 7.58], [5.51, 6.38, 4.69], [10.73, 1.32, 7.48], [2.35, 5.74, 9.21], [3.46, 2.43, 9.94], [9.08, 2.14, 1.77], [7.19, 0.42, 6.05], [6.31, 3.75, 1.65], [8.07, 8.44, 4.98], [3.21, 8.24, 4.4], [4.44, 5.59, 7.32], [3.51, 2.3, 2.0], [4.51, 0.59, 5.45], [5.83, 9.09, 3.32], [1.91, 2.98, 4.83], [8.28, 0.88, 8.82], [0.72, 2.23, 2.47], [4.46, 2.77, 7.03], [6.25, 1.71, 10.62], [1.25, 8.28, 6.98], [9.62, 4.04, 7.23], [10.79, 9.72, 9.2], [2.92, 7.94, 1.15], [1.66, 5.66, 3.04], [0.3, 10.68, 3.75], [5.96, 6.49, 2.07], [5.15, 9.95, 10.74], [8.75, 7.62, 2.23], [5.28, 7.0, 9.64], [8.79, 3.73, 9.87], [7.9, 5.59, 3.77], [7.16, 2.67, 7.43], [7.18, 5.61, 7.23], [10.8, 9.94, 1.13], [9.68, 5.09, 1.53], [0.02, 8.01, 4.32], [0.41, 7.18, 0.25], [2.06, 10.54, 5.88], [2.21, 0.64, 8.29], [1.95, 5.9, 6.23], [5.27, 0.26, 8.19], [6.49, 3.58, 4.91], [7.08, 8.61, 8.02], [2.24, 10.72, 0.26], [9.36, 2.35, 5.19], [8.12, 10.32, 0.29], [8.0, 6.4, 10.02], [4.27, 8.16, 7.07], [8.59, 10.55, 3.29], [1.83, 3.28, 7.76], [5.83, 4.03, 9.61]], "Sn": [[4.77, 3.08, 0.52], [10.23, 3.37, 0.73], [1.33, 0.39, 1.99], [2.17, 3.68, 2.83], [5.96, 4.76, 3.36], [8.8, 1.33, 6.86], [1.25, 8.95, 10.63], [8.79, 5.38, 8.48], [7.01, 7.46, 3.56], [2.66, 7.12, 7.82], [5.84, 7.07, 7.74], [0.74, 10.17, 7.39]], "Zn": [[9.03, 9.41, 1.71], [4.26, 8.29, 10.57], [9.8, 1.49, 3.53], [5.7, 4.27, 6.52], [1.61, 9.31, 4.34], [3.88, 9.55, 5.82], [6.89, 10.45, 4.32], [0.11, 6.96, 6.04], [9.7, 0.27, 10.11], [4.03, 8.67, 2.62], [9.34, 6.73, 0.49], [8.62, 8.43, 6.93]]}}, "density": {"method": "The volume that VASP's r²SCAN+rVV10 gave after the learned potential's quench.", "known_error": "It was 4% from the measured density (root mean square) in 45 oxide glasses and dense films.", "g_per_cm3": 6.35}, "thermal_conductivity": {"method": "Calculated by the harmonic theory of Allen and Feldman, in r²SCAN+rVV10 without spin, by our plane-wave PAW DFT code. That relaxed the cell's atoms again at its volume, to 0.003 eV/Å, and found its force constants by perturbation theory, at 500 eV and Γ. They were interpolated to 4×4×4 wavevectors, with the long-ranged forces of the Born charges. A mode's diffusivity sums its couplings to the others by the heat flux, and we gave that sum's delta function a Gaussian's standard deviation of 1 meV, which is four spacings of the lower half of the modes. The modes have Bose–Einstein statistics, and the structure is frozen at every temperature. Anharmonicity, the long free paths of sound waves, any electrons' heat and a film's interfaces are left out.", "known_error": "It usually reads low, and it failed its check on films. For about 55 bulk oxide glasses at room temperature, it gave a median 0.8 of the measured value, and 0.65 to 1.1 for eight in ten. About a quarter of those were measured as diffusivities, which we multiplied by our own heat capacities. For 19 oxide and nitride films the median was 0.8 too, but that range was 0.5 to 1.6, and it predicted the changes between one laboratory's films no better than assuming none. In–Zn and In–Ga–Zn oxides read 0.45 to 0.75, and no oxide of Hf or Zr could be checked. Other temperatures are nearly unchecked, and the cold values can be much lower still, as Si₃N₄'s was at 100 K.", "at_300_k_w_per_m_k": 0.803, "along_x_y_and_z_at_300_k_w_per_m_k": [0.857, 0.797, 0.754], "by_temperature_w_per_m_k": {"100 K": 0.446, "150 K": 0.588, "200 K": 0.687, "250 K": 0.756, "300 K": 0.803, "400 K": 0.86, "500 K": 0.891, "600 K": 0.909}}, "dielectric_response": {"method": "Perturbation theory in r²SCAN+rVV10 by our DFT code, on a shifted 2×2×2 mesh, with the ions' part from the harmonic modes at Γ. One soft mode can dominate that part in a cell.", "known_error": "These weren't themselves checked against measurements. In 356 oxide cells both constants were a median 2% above those of a method in VASP, whose static constant erred by about 25% against measured oxides. That one was 1.6 to 1.8 times too high for five of nine films with much La or Zr, and only 0.4 to 0.6 of the four highest measured constants, those of Nb₂O₅, SrTa₂O₆, LaLuO₃ and a bismuth borate.", "electronic_dielectric_constant": 4.31, "static_dielectric_constant": 16.5, "mean_born_charges_e": {"Ga": 3.03, "In": 3.28, "O": -2.09, "Sn": 3.97, "Zn": 2.18}}, "run_times": ["r²SCAN+rVV10 relaxation, perturbation theory with a field and Allen–Feldman sums in our DFT code (100 atoms): 682 s on 16 vCPUs (AMD EPYC)."]}